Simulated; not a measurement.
{"formula": "As2S3", "space_group": "P2_1/c", "property": "the elastic constants, and the bulk, shear and Young's moduli, in a hybrid", "method": {"name": "small strains in a hybrid, starting from the crystal as relaxed in r²SCAN0", "program": "dft", "run_in": "r²SCAN0", "as_run": ["The DFT code strained the relaxed crystal in r²SCAN0. Its stresses are corrected for a coarse k-mesh by runs of r²SCAN."], "by_quantity": ["bulk modulus: r²SCAN0, Hill's mean"], "in_general": "The crystal is strained slightly along each independent direction, in the hybrid that relaxed it and its own magnetic order. Each cell's atoms are relaxed on a coarse k-mesh, and r²SCAN's change of stress on a fine one corrects for that, except in a magnetic or correlated insulator, or where a strain nearly closes r²SCAN's gap. The moduli are Hill's means at 0 K. The DFT code relaxes the crystal and each strained cell's atoms, and gives the stresses. Our own scripts combine them and fit the constants."}, "notes": ["The DFT code strained the relaxed crystal in r²SCAN0. Its stresses are corrected for a coarse k-mesh by runs of r²SCAN."], "caution": "Some of these results are doubtful; see the notes after them.", "values": {"bulk_modulus_in_GPa": 13, "shear_modulus_in_GPa": 8, "Young's_modulus_in_GPa": 19}, "structure": {"cell": {"a": 4.543, "b": 10.191, "c": 12.092, "beta": 111.65}, "sites": [["As", "4e", 0.0821, 0.3104, 0.2316], ["As", "4e", 0.3694, 0.1791, 0.0193], ["S", "4e", 0.0436, 0.719, 0.1212], ["S", "4e", 0.167, 0.1182, 0.1561], ["S", "4e", 0.3916, 0.6324, 0.9025]], "relaxed_in": "r²SCAN0", "starting_structure": "a measured one from the Crystallography Open Database"}, "notes_on_the_results": {"notes": ["Elastic constants in GPa (atoms relaxed under strains of about 1%, x along a and y in the plane of a and b): C₁₁ = 18.7, C₁₂ = 0.7, C₁₃ = 19.6, C₂₂ = 12.0, C₂₃ = 10.7, C₃₃ = 82.4, C₄₄ = 6.3, C₅₅ = 21.8, C₆₆ = 1.5, C₁₅ = −0.6, C₂₅ = 1.3, C₃₅ = −0.4, C₄₆ = 0.7.", "A polycrystal, by Hill's mean: bulk modulus 13.2 GPa, shear modulus 7.7 GPa, Young's modulus 19.4 GPa, Poisson's ratio 0.25. The crystal is so anisotropic that the mean is only a rough guide, since Reuss's and Voigt's bounds put the bulk modulus between 6.9 and 19.5 GPa and the shear modulus between 4.1 and 11.4 GPa.", "Held at the hybrid's lattice and not its own, and with its atoms relaxed, r²SCAN gives a bulk modulus of 12.4 GPa and a shear modulus of 6.8 GPa."]}, "run_times": {"this_calculation": ["r²SCAN relaxation in a fixed cell for the elastic constants, 9 runs (20 atoms, 40 k-points): from 43 s (7 steps) to 2.2 min (9 steps) on 16 vCPUs, summing to 11 min.", "r²SCAN0 relaxation in a fixed cell for the elastic constants, 8 runs (20 atoms, 12 k-points): from 4.5 min (3 steps) to 20 min (5 steps) on 16 vCPUs, summing to 82 min.", "r²SCAN single point for the elastic constants, 12 runs (20 atoms): from 8 s (12 k-points) to 16 s (40 k-points) on 4 vCPUs (AMD EPYC), summing to 2.3 min.", "r²SCAN single point for the elastic constants, 4 runs (20 atoms, 40 k-points): 6 to 10 s each on 16 vCPUs, summing to 29 s.", "Together these used 25 vCPU-hours."]}}